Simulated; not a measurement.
{"formula": "K2CuGa3Se6", "space_group": "C2/c", "property": "relaxed structure and ground state", "method": {"name": "revPBE", "program": "dft", "in_general": "The crystal is relaxed with density functional theory in a plane-wave PAW code, using revPBE, a GGA functional, with spin. DFT starts from a learned potential's guess (PET-MAD or PET-OMat) where that lies near the starting structure, and from the starting structure too where the guess goes far. A few collinear magnetic orders are tried wherever a moment survives, and the relaxation keeps the starting symmetry unless such an order lowers it. All this is at 0 K, for perfectly ordered crystals, without zero-point energy, spin–orbit coupling, a Hubbard U or long-range dispersion forces."}, "values": {"volume_Å3_per_atom": 28.58, "density_g_per_cm3": 3.99, "formation_energy_eV_per_atom": -0.784, "band_gap_eV": 1.02, "least_direct_gap_eV": 1.02, "magnetic_order": "none"}, "structure": {"cell": {"a": 11.328, "b": 11.365, "c": 21.507, "beta": 97.65}, "sites": [["K", "8f", 0.086, 0.193, 0.0803], ["K", "8f", 0.1707, 0.4331, 0.4195], ["Cu", "8f", 0.2515, 0.3131, 0.2501], ["Ga", "4e", 0, 0.0566, 0.25], ["Ga", "4e", 0, 0.5694, 0.25], ["Ga", "8f", 0.0329, 0.1871, 0.8791], ["Ga", "8f", 0.2179, 0.4369, 0.6225], ["Se", "8f", 0.0885, 0.2999, 0.5532], ["Se", "8f", 0.1025, 0.4354, 0.1837], ["Se", "8f", 0.1129, 0.0578, 0.6811], ["Se", "8f", 0.1358, 0.1907, 0.3163], ["Se", "8f", 0.1479, 0.3161, 0.8187], ["Se", "8f", 0.1886, 0.0743, 0.9469]], "relaxed_in": "revPBE", "starting_structure": "a measured one from the Crystallography Open Database", "before_relaxation": {"space_group": "C2/c", "cell": {"a": 11.031, "b": 11.05, "c": 20.808, "beta": 97.71}, "sites": [["K", "8f", 0.0847, 0.1906, 0.0797], ["K", "8f", 0.1667, 0.4371, 0.4196], ["Cu", "8f", 0.2499, 0.3129, 0.2504], ["Ga", "4e", 0, 0.0569, 0.25], ["Ga", "4e", 0, 0.5678, 0.25], ["Ga", "8f", 0.0323, 0.1871, 0.8809], ["Ga", "8f", 0.2174, 0.4381, 0.6202], ["Se", "8f", 0.0854, 0.302, 0.5499], ["Se", "8f", 0.101, 0.4343, 0.1808], ["Se", "8f", 0.1129, 0.0582, 0.6795], ["Se", "8f", 0.1355, 0.1903, 0.3184], ["Se", "8f", 0.1479, 0.3168, 0.8204], ["Se", "8f", 0.1862, 0.0725, 0.9505]]}}, "measured": ["Measured at an unlisted temperature: a = 11.031 Å, b = 11.050 Å, c = 20.808 Å and β = 97.71° (Ma et al., Inorganic Chemistry, 2003; COD 4313156). The relaxed volume is 9.2% larger. In the measured cell, the relaxed fractional coordinates put every atom within 0.09 Å of its measured place."], "notes_on_the_results": {"notes": ["Relaxed K₂CuGa₃Se₆: space group C2/c, 48 atoms in the primitive cell, 28.58 Å³ per atom, 3.99 g/cm³", "Neighbours: K1 and K2 have 7 Se at 3.47 to 3.79 Å [1 more Se at 4.32 to 4.33 Å]. Cu has 4 Se (2 at 2.47, 1 at 2.48 and 1 at 2.49 Å) [CuSe₄ tetrahedron, angles 106 to 114°]. Ga1, Ga2, Ga3 and Ga4 have 4 Se at 2.45 to 2.49 Å [GaSe₄ tetrahedron, angles 103 to 117°]. Se1 and Se6 have 2 Ga at 2.49 Å (107° apart) and 3 K at 3.48 to 3.79 Å. Se2, Se3, Se4 and Se5 have 2 Ga at 2.45 to 2.48 Å, 1 Cu at 2.47 to 2.49 Å and 2 K at 3.47 to 3.57 Å. The shortest Ga–Ga distance is 3.90 Å, Cu–Ga 3.93 Å and K–K 3.99 Å.", "Formation energy: −0.784 eV per atom, from bcc K (space group Im-3m), fcc Cu (space group Fm-3m), α-Ga (space group Cmce) and trigonal Se (space group P3_121).", "Magnetism: no moments survive from a start with parallel spins.", "Band gap (revPBE): 1.02 eV, direct, at Γ."]}, "run_times": {"this_calculation": ["The learned potential PET-MAD, first guess at the structure, which DFT may not use (48 atoms): 14 s on 4 vCPUs (AMD EPYC).", "revPBE single point, 2 runs (48 atoms): 23 s (32 k-points) and 32 s (9 k-points, spin-polarised) on 16 vCPUs (AMD EPYC).", "revPBE relaxation (48 atoms, 9 k-points, 6 steps): 17 s on 16 vCPUs (AMD EPYC).", "revPBE single point with band energies, 2 runs (48 atoms, 9 k-points): 26 s (bands at 19 k-points) and 60 s (bands at 40 k-points) on 16 vCPUs.", "Together these used 43 vCPU-minutes."]}}